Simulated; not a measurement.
{"formula": "Na4TaNb3N8", "space_group": "R-3m", "property": "spin–orbit splittings at the band edges", "method": {"name": "r²SCAN with spin–orbit coupling", "program": "dft", "known_error": "In our tests on 11 semiconductors with no atom heavier than tellurium, r²SCAN's split-off energies were typically 5% under the measured ones (in Carrier and Wei, arXiv:cond-mat/0403409), while its gaps are usually too narrow, and its spin splittings have had only one test against measurement (Sakano et al., arXiv:1205.3005)."}, "notes": ["The bands, and so the gap, were made self-consistent with spin–orbit coupling, with no atom moved.", "The crystal has an inversion, which with time reversal keeps every level twofold, so no band's spins are split.", "The remaining notes are on the crystal's structure and ground state.", "The gap in r²SCAN is typically 20 to 30% too narrow, by our tests."], "structure": {"cell": {"a": 6.25, "c": 16.888}, "sites": [["Na", "3a", 0, 0, 0], ["Na", "9e", 0.5, 0, 0], ["Ta", "3b", 0, 0, 0.5], ["Nb", "9d", 0.5, 0, 0.5], ["N", "6c", 0, 0, 0.2311], ["N", "18h", 0.1661, 0.8339, 0.5645]], "relaxed_in": "r²SCAN", "starting_structure": "a calculated one from the Alexandria database"}, "values": {"r²SCAN_gap_without_the_coupling_eV": 1.34, "r²SCAN_gap_with_the_coupling_eV": 1.31, "valence_top_at": "Γ", "conduction_bottom_at": "Γ", "valence_spin_splitting_meV": 0, "valence_spin_splitting_coefficient_α_eV_Å": 0, "conduction_spin_splitting_meV": 0, "conduction_spin_splitting_coefficient_α_eV_Å": 0}, "ground_state": {"method": "r²SCAN", "program": "dft", "energy_above_hull_meV_per_atom": 10, "magnetic_order": "none"}, "notes_on_the_results": {"notes": ["Without the coupling, the conduction edge at Γ has three levels within 66 meV. With it, the second pair of levels there lies 9.6 meV higher than the first, and the third 73 meV higher. The closest fit to one threefold level has a split-off energy of 16 meV. That doesn't count as a value, since unrelated levels can fit so small an energy by chance.", "Without the coupling, the valence edge isn't a threefold level that lies clear of the other bands, so it gets no split-off energy."]}, "run_times": {"this_property": ["r²SCAN+SOC single point with band energies (16 atoms, 4×4×4 k-mesh, with a search for the band edges over many further k-points): 15 s on 16 vCPUs (Intel Xeon)."]}}